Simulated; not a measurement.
{"formula": "Rb2K6Hg3O", "space_group": "C2/m", "property": "Bader charges", "method": {"name": "r²SCAN, with Bader's analysis of the density", "program": "our DFT code", "known_error": "In our tests on over 100 crystals, our DFT code's and VASP's mean charges of an element differed by 0.01 e in the median, and by about 0.3 e at most, in perchlorates, where our DFT code's match a calculation with all the electrons."}, "notes": ["Sites are numbered by element in the order of the structure's list, and are given only where an element's atoms differ by 0.05 e or more.", "A Bader charge is not an oxidation state: in a salt it's usually smaller, and in an alloy it also counts how the atoms share the space.", "Our own script averages the atoms' charges, and gives any maximum of the density on a bond between two like atoms of a non-metal or metalloid to those atoms.", "Electrons between the atoms, as in an electride, count as an atom's unless the density has a maximum there.", "The values leave out spin–orbit coupling."], "structure": {"cell": {"a": 18.512, "b": 7.78, "c": 7.705, "beta": 91.15}, "sites": [["Rb", "4i", 0.195, 0, 0.1172], ["K", "4i", 0.3995, 0, 0.733], ["K", "8j", 0.0717, 0.2666, 0.6703], ["Hg", "2a", 0, 0, 0], ["Hg", "4f", 0.25, 0.25, 0.5], ["O", "2d", 0, 0.5, 0.5]], "relaxed_in": "r²SCAN", "starting_structure": "a calculated one from the Alexandria database"}, "values": {"mean_charges_e": {"Rb": 0.5, "K": 0.61, "Hg": -1.04, "O": -1.53}, "charges_of_unlike_sites_e": {"K1": 0.52, "K2": 0.65, "Hg1": -1.47, "Hg2": -0.83}, "mean_basin_volumes_Å3": {"Rb": 48.4, "K": 34.0, "Hg": 77.1, "O": 22.6}}, "ground_state": {"method": "r²SCAN", "program": "our DFT code", "energy_above_hull_meV_per_atom": 68, "magnetic_order": "none"}, "run_times": {"this_property": ["Our DFT code, r²SCAN single point with Bader charges (12 atoms, 160 k-points): 26 s on 16 vCPUs (Intel Xeon)."]}}